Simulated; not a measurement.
{"formula": "BaRhPdSi2", "space_group": "I-4m2", "property": "orbital make-up of the electronic states", "method": {"name": "r²SCAN, with Löwdin's projections of the states", "program": "our DFT code", "known_error": "In our tests on 61 crystals, our DFT code and VASP agreed within 0.05 eV on a centre and 1 point on a share nine times in ten, but another choice of orbitals often changes a share by 10 to 60% of itself, and typically moves a centre by 0.1 eV, or by 0.3 for an early metal's d and 0.7 for a metal's p."}, "notes": ["Our DFT code projects the states on free atoms' orbitals, made orthogonal by Löwdin's method, and our own script averages over energy, so counts and shares are approximate.", "A shell's centre is the mean energy of the middle 80% of its filled states, over all its element's atoms, and its marks are the means around their 10% and 90% points. Its count includes its share of the bonds, so a formally empty shell has one too.", "Energies are from the Fermi level, and states are counted down to −12 eV, or −17 for Ba 5p and Si 3p. A shell may have gaps between its marks, so its centre is a mean and needn't be a level. Weight in a distant band can pull a mark far out, and the centre too.", "Densities of states are of both spins, and are converged to about 5%, except beside narrow peaks and in dips. Those at the Fermi level are averaged over about 0.1 eV, so beside a steep edge they take in its tail.", "The rest of the states lies in shells that aren't named, such as most elements' outer s, or in no orbital, as between the atoms. Most metals' empty p shells aren't projected on, so their neighbours' counts and shares take in part of that weight.", "The empty d shell of Ba is projected on for the shares, and not for the counts.", "The d shell of Ba is wide enough to take in part of the neighbours' states, so its weight at the Fermi level can be too high.", "These states are calculated without spin–orbit coupling, which would split Ba 5p."], "values": {"filled_shells": {"Ba 5p": {"electrons_per_atom": 6.0, "centre_eV": -13.89, "lower_mark_eV": -14.2, "upper_mark_eV": -13.3}, "Rh 4d": {"electrons_per_atom": 8.4, "centre_eV": -3.31, "lower_mark_eV": -5.6, "upper_mark_eV": -1.6}, "Pd 4d": {"electrons_per_atom": 9.2, "centre_eV": -4.46, "lower_mark_eV": -6.2, "upper_mark_eV": -2.6}, "Si 3p": {"electrons_per_atom": 3.0, "centre_eV": -3.29, "lower_mark_eV": -5.9, "upper_mark_eV": -0.7}}, "states_at_the_fermi_level_per_eV_per_atom": 0.64, "mean_states_per_eV_per_atom_in_ranges_from_the_fermi_level": {"−1.5 to 0 eV": 0.37, "−0.3 to 0 eV": 0.52, "0 to 0.3 eV": 0.71, "0 to 1.5 eV": 0.6}, "shares_at_the_fermi_level_percent": {"Si 3p": 35, "Rh 4d": 26, "Pd 4d": 14, "Ba 5d": 14, "the rest": 12}, "states_at_the_fermi_level_per_eV_per_atom_of_its_element": {"Ba 5d": 0.43, "Rh 4d": 0.83, "Pd 4d": 0.44, "Si 3p": 0.57}}, "structure": {"cell": {"a": 4.12, "c": 12.5}, "sites": [["Ba", "2a", 0, 0, 0], ["Rh", "2c", 0, 0.5, 0.25], ["Pd", "2d", 0, 0.5, 0.75], ["Si", "4e", 0, 0, 0.3463]], "relaxed_in": "r²SCAN", "starting_structure": "a calculated one from the Alexandria database"}, "ground_state": {"method": "r²SCAN", "program": "our DFT code", "energy_above_hull_meV_per_atom": 95, "magnetic_order": "none"}, "notes_on_the_results": {"notes": ["Within 1.5 eV of the Fermi level the density of states, per eV and atom and averaged over about 0.1 eV, is highest (0.71) at +0.15 eV. Within 1.5 eV of the Fermi level it is lowest (0.24) at −0.70 eV."]}, "run_times": {"this_property": ["Our DFT code, r²SCAN single point with density of states, 2 runs (5 atoms, 9×9×9 k-mesh, 17×17×17 k-mesh for the density of states): 21 to 25 s each on 16 vCPUs (Intel Xeon).", "Of these, the runs added for the analysis of the shells (methods run: r²SCAN) used 6.7 vCPU-minutes.", "Of these, the runs added for the analysis of the Fermi level (methods run: r²SCAN) used 5.6 vCPU-minutes.", "A calculation may also rest on runs that weren't added for it."]}}